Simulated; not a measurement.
{"formula": "Cs2La2CeO6", "space_group": "C2/m", "property": "effective masses", "method": {"name": "r²SCAN without spin–orbit coupling or phonons, as the bare bands' conductivity masses, averaged over each edge's carriers at 300 K", "program": "The DFT code and BoltzTraP2 26.3.1"}, "notes": ["A carrier's mass is the harmonic mean over directions.", "The distance to the next band is the least at one k-point, among the states within 0.1 eV of the edge.", "A density-of-states mass gives the effective density of states at 300 K, and can lie under the conductivity mass where a band isn't parabolic.", "Values are capped at 50 mₑ. A heavier mass is only rough, and the interpolation's noise can make it far too light.", "Coordinates of k are in the reciprocal axes of the conventional cell.", "The remaining notes are on the crystal's structure and ground state.", "The gap in r²SCAN is typically 20 to 30% too narrow, by our tests."], "caution": "Some of these results are doubtful; see the notes after them.", "values": {"electron_mass_mₑ": "over 50", "electron_masses_by_direction_mₑ": {"at 18° from [10−1]": "over 50", "across that direction": "over 50"}, "electron_density_of_states_mass_mₑ": 41, "effective_density_of_conduction_states_at_300_K_per_cm3": 6.6e+21, "conduction_bottom_at": "zone-boundary point k = (0, 1, 0)", "distance_to_the_next_conduction_band_eV": 0.2, "hole_mass_mₑ": 3.6, "hole_masses_by_direction_mₑ": {"at 19° from [10−1]": 2.0, "along b": 4.2, "at 11° from [101]": 10}, "hole_density_of_states_mass_mₑ": 7.8, "effective_density_of_valence_states_at_300_K_per_cm3": 5.4e+20, "valence_top_at": "Γ", "distance_to_the_next_valence_band_eV": 0.0}, "structure": {"cell": {"a": 6.405, "b": 11.031, "c": 7.265, "beta": 106.5}, "sites": [["Cs", "4g", 0, 0.167, 0], ["La", "4h", 0, 0.3344, 0.5], ["Ce", "2c", 0, 0, 0.5], ["O", "4i", 0.2545, 0, 0.3415], ["O", "8j", 0.2052, 0.1613, 0.6563]], "relaxed_in": "r²SCAN", "starting_structure": "a calculated one from the Alexandria database"}, "ground_state": {"method": "r²SCAN", "program": "dft", "energy_above_hull_meV_per_atom": 23, "magnetic_order": "none"}, "notes_on_the_results": {"notes": ["Electrons, whose edge lies at the zone-boundary point k = (0, 1, 0): 870 mₑ at 18° from [10−1] and 1900 across that direction, with a harmonic mean of 1400. Their density-of-states mass, with all bands and valleys, is 40.9 mₑ. At the edge's own wavevector, the next band lies 0.21 eV higher. Among the states within 0.1 eV of the edge, that vertical distance falls to about 0.20 eV.", "The valence band comes within 0.02 eV of its top at the zone-boundary point k = (0, 1, 0) too.", "HSE06 puts a band edge in another valley, so the masses may differ from these.", "The conduction band may be cerium's 4f, which r²SCAN misplaces."], "on_the_method": {"known_error": "We have no test on bands as narrow as its electrons' and holes', whose masses depend strongly on the functional, and whose real carriers often hop as small polarons."}}, "run_times": {"this_property": ["r²SCAN single point with band energies (11 atoms, 36 k-points, bands at 72 k-points): 25 s on 4 vCPUs (Intel Xeon).", "r²SCAN single point with band energies, 4 runs (11 atoms, 36 k-points): from 10 s (bands at 293 k-points) to 23 s (bands at 320 k-points) on 16 vCPUs, summing to 66 s.", "BoltzTraP2, band interpolation and Boltzmann transport (11 atoms, 12 bands, 589 irreducible k-points): 10 s on 4 vCPUs (Intel Xeon).", "Together these used 20 vCPU-minutes."]}}